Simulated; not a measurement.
{"formula": "In", "space_group": "Fm-3m", "property": "relaxed structure and ground state", "method": {"name": "BEEF-vdW", "program": "VASP 6.6.1", "in_general": "The crystal is relaxed with density functional theory in VASP, a plane-wave PAW code, using BEEF-vdW, a nonlocal van der Waals functional that was trained on molecules, solids and surfaces, with spin. DFT starts from a learned potential's guess (PET-MAD or PET-OMat) where that lies near the starting structure, and from the starting structure too where the guess goes far. A few collinear magnetic orders are tried wherever a moment survives, and the relaxation keeps the starting symmetry unless such an order lowers it. All this is at 0 K, for perfectly ordered crystals, without zero-point energy, spin–orbit coupling or a Hubbard U. VASP gives the energies, forces and stresses, and our own optimiser moves the atoms and the cell, with the stress corrected for the finite cutoff."}, "values": {"volume_Å3_per_atom": 28.74, "density_g_per_cm3": 6.63, "formation_energy_eV_per_atom": 0.0, "band_gap_eV": 0.0, "magnetic_order": "none"}, "structure": {"cell": {"a": 4.863}, "sites": [["In", "4a", 0, 0, 0]], "relaxed_in": "BEEF-vdW", "starting_structure": "a measured one from the Crystallography Open Database", "before_relaxation": {"space_group": "I4/mmm", "cell": {"a": 3.251, "c": 4.947}, "sites": [["In", "2a", 0, 0, 0]]}}, "measured": ["Measured at an unlisted temperature, in space group I4/mmm: a = 3.251 Å and c = 4.947 Å (Moshopoulou et al., Acta Crystallographica B, 2006; COD 2100456). The relaxed volume is 10.0% larger. The relaxed crystal is more symmetric than the measured one: its cell's shape differs by strains of up to 4.9%."], "notes_on_the_results": {"notes": ["Relaxed In: space group Fm-3m, 1 atom in the primitive cell, 28.74 Å³ per atom, 6.63 g/cm³", "The crystal began in space group I4/mmm with 1 atom in the primitive cell, and ended within 0.03 Å of this higher symmetry.", "Neighbours: In has 12 In at 3.44 Å [cuboctahedron].", "Formation energy: 0.000 eV per atom, from tetragonal In (space group I4/mmm).", "Magnetism: no moments survive from a start with parallel spins.", "Band gap (BEEF-vdW): none, so it is a metal. The density of states at the Fermi level, averaged over about 0.1 eV, is 0.47 per eV per atom."]}, "run_times": {"this_calculation": ["VASP, BEEF-vdW single point (1 atom, 200 k-points, spin-polarised, light settings): 12 s on 16 vCPUs (AMD EPYC).", "The learned potential PET-OMat, finite-difference Hessian to precondition DFT's relaxation, 3 runs (1 atom): 7 to 9 s each on 4 vCPUs (AMD EPYC), summing to 24 s.", "VASP, BEEF-vdW relaxation, 3 runs (1 atom): from 65 s (12×12×12 k-mesh, 3 steps) to 2.4 min (2,000 k-points, 11 steps) on 16 vCPUs (AMD EPYC), summing to 5.0 min.", "VASP, BEEF-vdW single point with band energies (1 atom, 12×12×12 k-mesh, bands at 307 k-points): 42 s on 16 vCPUs (Intel Xeon).", "Together these used 96 vCPU-minutes."]}}